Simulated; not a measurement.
{"formula": "MgSe", "space_group": "P6_3/mmc", "property": "Seebeck coefficient against doping and temperature", "of": {"carriers": "electrons"}, "method": {"name": "Boltzmann equation at a constant relaxation time, on r²SCAN's bands with spin–orbit coupling", "program": "The DFT code and BoltzTraP2 26.3.1", "known_error": "In our only tests with gaps over 1 eV in r²SCAN, on three oxides and TiCoSb, whose gaps reach 2.2 eV, it fell short of all 14 measured coefficients, typically by a third."}, "notes": ["BoltzTraP2 interpolated the bands from 159 k-points that symmetry leaves distinct, and misses further points near the edges by about 2 meV.", "Each mass is that of one parabolic band with as many electrons and the same conductivity or Seebeck coefficient.", "The values without an axis are for grains of all orientations side by side.", "While one sign of carrier conducts, the coefficient depends on how the relaxation time changes with energy, and not on its length. The second set of values has scattering in proportion to the density of states, which in doped crystals missed measurements by more, nearly always falling short, and sometimes had the wrong sign.", "Doping only moves the Fermi level in the static crystal's bands, which is crude at 10²¹ per cm³. Phonon drag and polarons are left out, and whether the crystal can be so doped or so heated isn't calculated.", "The remaining notes are on the crystal's structure and ground state.", "The gap in r²SCAN is typically 20 to 30% too narrow, by our tests."], "caution": "The crystal's structure or ground state is in some doubt; see the notes after the results.", "structure": {"cell": {"a": 3.846, "c": 6.416}, "sites": [["Mg", "2a", 0, 0, 0], ["Se", "2c", "1/3", "2/3", 0.25]], "relaxed_in": "r²SCAN", "starting_structure": "a calculated one from the Alexandria database"}, "values": {"net_doping_per_cm3": [1e+18, 1e+19, 1e+20, 1e+21], "seebeck_coefficient_microvolt_per_K": {"300 K": [-429, -237, -87, -47], "600 K": [-536, -341, -172, -85], "900 K": [-619, -423, -243, -117]}, "seebeck_coefficient_with_scattering_by_density_of_states_microvolt_per_K": {"300 K": [-379, -191, -52, -24], "600 K": [-468, -273, -98, -35], "900 K": [-523, -327, -143, -46]}, "seebeck_coefficient_by_axis_microvolt_per_K": {"a": {"300 K": [-429, -237, -88, -43], "600 K": [-536, -341, -171, -81], "900 K": [-617, -420, -240, -113]}, "c": {"300 K": [-429, -237, -86, -50], "600 K": [-536, -341, -173, -90], "900 K": [-623, -426, -248, -121]}}, "conductivity_over_relaxation_time_1e18_per_ohm_m_s": {"300 K": [0.075, 0.75, 7.4, 74], "600 K": [0.074, 0.74, 7.4, 73], "900 K": [0.074, 0.74, 7.3, 71]}, "conductivity_over_relaxation_time_by_axis_1e18_per_ohm_m_s": {"a": {"300 K": [0.064, 0.64, 6.3, 61], "600 K": [0.063, 0.63, 6.3, 60], "900 K": [0.062, 0.62, 6.2, 58]}, "c": {"300 K": [0.098, 0.97, 9.5, 100], "600 K": [0.096, 0.96, 9.5, 100], "900 K": [0.096, 0.96, 9.6, 98]}}, "fermi_level_above_the_conduction_band_bottom_eV": {"300 K": [-0.06, 0.0, 0.12, 0.39], "600 K": [-0.18, -0.06, 0.1, 0.38], "900 K": [-0.33, -0.15, 0.05, 0.36]}, "conductivity_mass_in_electron_masses": {"300 K": [0.38, 0.38, 0.38, 0.38], "600 K": [0.38, 0.38, 0.38, 0.39], "900 K": [0.38, 0.38, 0.38, 0.4]}, "seebeck_mass_in_electron_masses": {"300 K": [0.61, 0.61, 0.66, 1.6], "600 K": [0.7, 0.7, 0.81, 1.5], "900 K": [0.89, 0.9, 0.99, 1.4]}, "highest_power_factor_over_relaxation_time_1e10_W_per_m_K2_s": {"300 K": 16, "600 K": 53, "900 K": 97}, "doping_at_that_power_factor_per_cm3": {"300 K": 8e+20, "600 K": 1e+21, "900 K": 1e+21}, "seebeck_coefficient_at_that_power_factor_microvolt_per_K": {"300 K": -52, "600 K": -85, "900 K": -117}, "with_a_coefficient_of_at_least_100_microvolt_per_K": {"highest_power_factor_over_relaxation_time_1e10_W_per_m_K2_s": {"300 K": 5.6, "600 K": 51}, "doping_at_that_power_factor_per_cm3": {"300 K": 7e+19, "600 K": 7e+20}, "seebeck_coefficient_at_that_power_factor_microvolt_per_K": {"300 K": -101, "600 K": -101}}, "gap_of_these_bands_eV": 3.0}, "ground_state": {"method": "r²SCAN", "program": "dft", "energy_above_hull_meV_per_atom": 24, "magnetic_order": "none"}, "notes_on_the_results": {"notes": ["The bands have a gap of 3.00 eV, against a gap of 3.13 eV without spin–orbit coupling.", "Within 0.3 eV of their bottom, the conduction bands have minima at K (2 valleys), at Γ (one valley, 0.13 eV higher) and at a point near k = (0.5, 0, 0.33) (6 valleys, 0.26 eV higher). Here k is in the reciprocal axes of the conventional cell. Valleys with a barrier of under 15 meV between them count as one.", "The highest power factor is sought among the dopings of 10¹⁷ to 10²¹ per cm³ that give the coefficient the carriers' own sign, and leave the Fermi level within 0.5 eV of the gap. At 600 and 900 K it is still rising at one of those limits. At 300 and 600 K its coefficient is under 100 μV/K in size, so the carriers' own conduction of heat would leave a poor thermoelectric.", "The remaining notes are on the crystal's structure and ground state.", "The crystal lies 24 meV per atom above another structure of this formula, one from the Materials Project in space group P6_3mc.", "Another structure of this formula, a measured one (COD 9008673) in space group Fm-3m, lies 12 meV per atom below the crystal."]}, "run_times": {"this_property": ["r²SCAN+SOC single point with band energies, 3 runs (4 atoms, 144 k-points): from 11 s (bands at 25 k-points) to 15 s (bands at 56 k-points) on 4 vCPUs (Intel Xeon), summing to 40 s.", "r²SCAN+SOC single point with band energies (4 atoms, 144 k-points, bands at 114 k-points): 7 s on 16 vCPUs (Intel Xeon).", "BoltzTraP2, band interpolation and Boltzmann transport (4 atoms, 7 bands, 159 irreducible k-points): 6 s on 4 vCPUs (Intel Xeon).", "BoltzTraP2, band interpolation and search for valleys (4 atoms, 7 bands, 159 irreducible k-points): 3 s on 4 vCPUs (Intel Xeon).", "Together these used 5.1 vCPU-minutes."]}}